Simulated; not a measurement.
{"material": "amorphous C₅₄Si₄₆ at 2.598 g/cm³", "family": "covalent amorphous films", "design": {"base": "C", "second": "Si", "second_percent": 46, "third": null, "third_percent": 0, "fourth": null, "fourth_percent": 0, "packing": 99}, "nominal_atomic_percent": {"C": 54.0, "Si": 46.0}, "method": "One cell of this glass, which learned potentials quenched from the melt and DFT then relaxed. One cell's values scatter about the glass's. Springs hindered gas molecules from forming while it was hot, and where there is Si they also hinder any O from bonding to C or H. The density is an input. So fast a quench leaves far more dangling bonds than a real film has, and the composition may really crystallise or unmix. VASP then calculated the cells in r²SCAN+rVV10 at one k-point, without spin. A cell counts as relaxed if no force is over 0.15 eV/Å. A learned potential proposes how the ions follow a strain or a field, and directions in which it slides are pinned. That can leave one cell's modulus a fifth too high. The moduli are Voigt's averages, an upper bound. Neighbours are counted within 0.4 Å of the sum of their covalent radii but not across four-membered rings, and their means are over the atoms other than hydrogen. The mean bond length averages each kind of bond's median, and leaves out bonds to hydrogen. The formation energy is from the elements' crystals and molecules, whose runs had their own cutoff and k-meshes, with no correction. The electrons' responses are plain r²SCAN's. The spectrum is of independent electrons on a finer mesh, with the empty bands raised by HSE06's shift. The index is at 633 nm, from ε∞ in a finite field, with that spectrum's dispersion. A defect's absorption can pull a cell's index below √ε∞.", "check_against_measurements": {"summary": "Against measurements on deposited films, at their measured densities, this method's mean error, and its root-mean-square error in a change, were: Young's modulus 15% high and 31% (9 cases, and 4 with no value); index 31% high and 76% (10 cases, and 7 with no value); dielectric constant κ 4% low and 23% (13 cases, and 1 with no value). Over amorphous materials of all sorts, they were 1% high and 2% for 50 bond lengths, and 1% high and 13% for 53 coordination numbers. The index did no better than predicting no change. No formation energy or thermal conductivity was compared.", "properties": {"Young's modulus": {"bar": "missed, with an error in a change of 31%, against a bar of 22% and 143% for predicting no change", "least_change_taken_as_resolved": "37%"}, "dielectric constant κ": {"bar": "missed, with an error in a change of 23%, against a bar of 15% and 40% for predicting no change", "least_change_taken_as_resolved": "27%"}, "mean bond length": {"bar": "missed, with an error in a change of 2.7% among films, against a bar of 2% and 22% for predicting no change", "least_change_taken_as_resolved": "4%"}, "mean coordination number": {"bar": "missed, with an error in a change of 13% (15% among films), against a bar of 10% and 69% for predicting no change", "least_change_taken_as_resolved": "17%"}}, "failed": {"refractive index": "an error in a change of 76%, against a bar of 3.5% and 18% for predicting no change"}}, "atoms_in_the_cell": {"C": 54, "Si": 46}, "density_g_per_cm3": 2.598, "youngs_modulus_gpa": 239.324, "mean_coordination": 3.8, "mean_bond_length_angstrom": 1.901, "formation_energy_ev_per_atom": 0.271, "pressure_gpa": -9.082, "static_dielectric_constant": 10.9, "refractive_index": 2.907, "bulk_modulus_gpa": 117.654, "shear_modulus_gpa": 103.07, "electronic_dielectric_constant": 7.277, "hse06_gap_between_levels_at_gamma_ev": 1.139, "failures": [], "structure_from_the_learned_potential": {"cubic_cell_side_angstrom": 10.744, "positions_angstrom": {"C": [[5.356, 2.163, 5.339], [0.969, 5.162, 7.385], [8.857, 1.866, 1.11], [8.665, 8.59, 0.151], [3.918, 5.84, 0.555], [2.218, 8.29, 9.9], [10.272, 7.877, 8.837], [6.581, 1.187, 3.136], [1.718, 6.758, 5.076], [5.088, 2.042, 0.044], [0.656, 1.734, 2.944], [4.512, 7.342, 6.77], [9.311, 10.456, 8.091], [8.071, 5.34, 10.479], [6.55, 4.479, 6.929], [2.374, 1.266, 5.65], [1.627, 6.198, 7.918], [6.289, 7.368, 0.966], [0.663, 5.521, 0.033], [1.558, 9.698, 3.9], [9.91, 8.66, 5.515], [8.284, 2.322, 10.723], [6.297, 0.998, 8.406], [10.186, 7.343, 2.986], [9.673, 1.537, 5.488], [0.84, 2.938, 0.122], [9.409, 5.423, 5.443], [0.318, 10.694, 10.554], [4.401, 9.736, 4.778], [0.138, 4.162, 10.166], [7.304, 10.376, 5.779], [6.911, 7.102, 5.257], [4.716, 5.161, 10.455], [3.66, 8.863, 1.786], [3.659, 1.066, 2.768], [1.878, 5.62, 2.537], [7.148, 4.431, 3.34], [1.783, 9.116, 7.002], [1.406, 3.771, 4.937], [2.831, 0.54, 8.984], [6.466, 8.689, 8.81], [1.187, 10.583, 1.021], [2.697, 3.916, 4.52], [8.62, 2.702, 5.052], [7.352, 6.997, 2.117], [3.98, 2.842, 8.196], [9.14, 10.101, 2.953], [6.63, 10.679, 0.747], [0.777, 2.078, 8.037], [9.16, 3.314, 7.985], [9.749, 4.439, 2.318], [4.637, 6.657, 3.583], [2.34, 3.158, 0.529], [6.934, 7.195, 8.677]], "Si": [[4.545, 1.233, 9.083], [6.848, 2.698, 4.183], [3.637, 2.168, 4.515], [0.72, 2.011, 4.829], [6.272, 6.297, 6.975], [2.521, 1.775, 7.51], [6.824, 8.987, 0.031], [2.939, 5.795, 3.94], [8.934, 10.312, 4.932], [2.442, 10.151, 5.519], [4.548, 7.289, 1.715], [9.814, 1.505, 7.428], [4.766, 8.632, 8.077], [5.112, 7.949, 5.03], [8.309, 4.052, 6.523], [0.317, 10.613, 2.741], [7.349, 10.335, 7.622], [7.925, 0.482, 2.055], [10.474, 8.962, 7.28], [8.82, 7.172, 5.069], [6.379, 6.106, 10.226], [2.358, 9.158, 0.691], [8.676, 7.131, 9.618], [5.9, 0.319, 4.855], [6.745, 1.351, 10.197], [0.181, 5.869, 2.069], [3.399, 9.93, 3.198], [8.945, 4.257, 4.004], [6.455, 6.136, 3.665], [8.865, 8.275, 2.093], [1.05, 6.942, 9.533], [1.065, 1.351, 9.715], [10.404, 2.76, 1.716], [2.287, 5.036, 0.946], [2.486, 7.334, 6.679], [8.093, 5.205, 1.693], [9.844, 9.607, 9.784], [8.914, 3.827, 9.8], [0.199, 3.793, 8.317], [2.651, 9.502, 8.62], [5.523, 2.96, 7.094], [4.003, 3.4, 10.104], [0.598, 8.109, 4.265], [5.29, 1.072, 1.705], [0.583, 5.311, 5.575], [2.196, 1.617, 1.793]]}}, "structure_relaxed_by_dft": {"cubic_cell_side_angstrom": 10.744, "positions_angstrom": {"C": [[5.364, 2.161, 5.33], [0.988, 5.193, 7.45], [8.86, 1.85, 1.134], [8.632, 8.539, 0.188], [3.877, 5.84, 0.614], [1.669, 8.792, 9.969], [10.095, 7.872, 8.753], [6.566, 1.179, 3.117], [1.714, 6.78, 5.096], [5.111, 2.054, 0.026], [0.673, 1.755, 2.95], [4.489, 7.32, 6.753], [9.294, 10.507, 8.1], [8.083, 5.288, 10.502], [6.576, 4.469, 6.891], [2.408, 1.293, 5.632], [1.623, 6.274, 7.953], [6.306, 7.287, 1.018], [0.825, 5.386, 10.478], [1.566, 9.719, 3.873], [9.902, 8.723, 5.525], [8.338, 2.272, 10.69], [6.337, 1.084, 8.354], [10.027, 7.336, 3.245], [9.72, 1.525, 5.473], [0.852, 2.858, 0.097], [9.423, 5.421, 5.474], [0.658, 10.201, 10.333], [4.393, 9.731, 4.795], [0.21, 4.121, 10.156], [7.343, 10.47, 5.698], [6.928, 7.104, 5.273], [4.678, 5.139, 10.498], [3.771, 8.868, 1.764], [3.67, 1.066, 2.746], [1.818, 5.736, 2.501], [7.166, 4.409, 3.333], [1.759, 9.154, 6.986], [1.428, 3.804, 4.942], [2.914, 0.55, 8.919], [6.232, 8.469, 9.045], [1.236, 10.595, 1.03], [2.722, 3.938, 4.499], [8.644, 2.684, 5.034], [7.365, 6.965, 2.156], [3.994, 2.881, 8.184], [9.158, 10.1, 2.924], [6.618, 10.664, 0.736], [0.825, 2.052, 8.03], [9.175, 3.3, 7.947], [9.779, 4.443, 2.305], [4.632, 6.655, 3.605], [2.339, 3.137, 0.554], [6.846, 7.091, 8.727]], "Si": [[4.597, 1.284, 9.053], [6.865, 2.671, 4.187], [3.661, 2.2, 4.487], [0.762, 2.034, 4.826], [6.267, 6.277, 6.979], [2.566, 1.808, 7.466], [6.762, 8.924, 0.089], [2.923, 5.829, 3.932], [8.99, 10.354, 4.884], [2.464, 10.183, 5.504], [4.574, 7.238, 1.754], [9.85, 1.517, 7.411], [4.745, 8.574, 8.103], [5.112, 7.942, 5.043], [8.324, 4.064, 6.493], [0.317, 10.648, 2.725], [7.432, 10.607, 7.465], [7.916, 0.479, 2.049], [10.445, 9.007, 7.248], [8.853, 7.198, 5.031], [6.348, 6.011, 10.272], [2.436, 9.248, 0.783], [8.574, 7.091, 9.623], [5.875, 0.334, 4.805], [6.769, 1.347, 10.182], [0.104, 5.884, 2.545], [3.419, 9.941, 3.191], [8.958, 4.243, 4.024], [6.456, 6.118, 3.696], [8.824, 8.269, 2.14], [0.864, 7.062, 9.492], [1.224, 1.214, 9.665], [10.394, 2.743, 1.727], [2.246, 5.012, 0.951], [2.495, 7.365, 6.673], [8.098, 5.177, 1.717], [9.735, 9.507, 9.749], [8.897, 3.788, 9.754], [0.202, 3.75, 8.264], [2.679, 9.539, 8.559], [5.544, 2.97, 7.078], [4.0, 3.41, 10.098], [0.607, 8.171, 4.345], [5.295, 1.074, 1.68], [0.598, 5.325, 5.625], [2.198, 1.624, 1.787]]}}, "run_times": ["melt and quenches on learned NEPs in LAMMPS, and an anneal on PET-MAD-S 1.6, 6 runs (100 atoms): 3,178 to 3,315 s each on 4 vCPUs (Intel Xeon).", "r²SCAN+rVV10 relaxation in VASP, 6 runs (100 atoms): 334 to 1,867 s each on 16 vCPUs (AMD EPYC, Intel Xeon).", "r²SCAN response to a field in VASP, with no result, 2 runs: 43 to 71 s each on 16 vCPUs (AMD EPYC, Intel Xeon).", "r²SCAN+rVV10 elastic constants in VASP, 6 runs (100 atoms): 534 to 1,924 s each on 16 vCPUs (AMD EPYC, Intel Xeon).", "HSE06 levels in VASP, 4 runs (100 atoms): 102 to 318 s each on 16 vCPUs (AMD EPYC, Intel Xeon).", "r²SCAN optical spectrum in VASP, 4 runs (100 atoms): 310 to 461 s each on 16 vCPUs (AMD EPYC, Intel Xeon).", "r²SCAN response to a field in VASP, 2 runs (100 atoms): 782 to 1,085 s each on 16 vCPUs (AMD EPYC).", "r²SCAN+rVV10 force constants in VASP, 2 runs (100 atoms): 481 to 729 s each on 16 vCPUs (AMD EPYC)."]}